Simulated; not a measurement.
{"formula": "KLiSnF4", "space_group": "P2_1/m", "property": "refractive index and optical absorption", "method": {"name": "r²SCAN by independent particles, moved to HSE06's gap, without excitons, local fields, phonons or spin–orbit coupling", "program": "dft", "known_error": "In our tests on 54 crystals with direct gaps over 1.2 eV, it missed the refractive index measured below the gap by 3% on average, while Abbe numbers were about a quarter too high, and absorption near the edge was often only half the measured."}, "notes": ["The onsets share the error of HSE06's gap. In our tests on 31 oxides and halides of Zn, Cd, Ga, In, Ge, Sn or Sb, HSE06's gap was nearly always narrower than the measured one, by 0.55 eV on average.", "Coordinates of k are in the reciprocal axes of the conventional cell.", "The remaining notes are on the crystal's structure and ground state.", "The gap of a halide in r²SCAN is typically 25 to 35% too narrow, by our tests."], "values": {"refractive_index_at_long_wavelengths": 1.6, "electronic_permittivity": 2.55, "refractive_index_at_589_nm": 1.64, "refractive_index_at_589_nm_by_polarisation": {"at 52° from c": 1.57, "at 31° from a": 1.62, "along b": 1.72}, "birefringence_at_long_wavelengths": 0.103, "birefringence_at_589_nm": 0.149, "abbe_number": 18, "onset_of_direct_absorption_at_1_per_μm_eV": 4.22, "onset_above_band_gap_eV": 0.29, "onset_of_direct_absorption_at_10_per_μm_eV": 4.26, "direct_absorption_at_589_nm_per_μm": 0, "efficiency_of_an_ideal_solar_cell_0.5_μm_thick_by_direct_absorption_percent": 0.0}, "structure": {"cell": {"a": 6.347, "b": 5.716, "c": 7.088, "beta": 111.3}, "sites": [["K", "2e", 0.2348, 0.25, 0.0437], ["Li", "2e", 0.5028, 0.25, 0.7266], ["Sn", "2e", 0.7841, 0.25, 0.4556], ["F", "2e", 0.4554, 0.25, 0.4505], ["F", "2e", 0.8067, 0.25, 0.8118], ["F", "4f", 0.3579, 0.5052, 0.778]], "relaxed_in": "r²SCAN", "starting_structure": "a calculated one from the Alexandria database"}, "ground_state": {"method": "r²SCAN", "program": "dft", "energy_above_hull_meV_per_atom": 75, "magnetic_order": "none"}, "notes_on_the_results": {"notes": ["Every transition is moved up by 0.64 eV, which makes the least direct gap 4.22 eV, as in HSE06. The band gap in HSE06 is 3.93 eV, and without phonons nothing is absorbed between the two.", "The transition across r²SCAN's least direct gap, at a point near k = (0.48, 0.14, −0.51), is allowed: its Kane energy 2|p|²/m is 1.61 eV, as a mean over polarisations.", "Some polarisation reaches 1 per μm at 4.22 eV, and at 5.15 eV all of them do, a spread of 0.92 eV. The first polarisation lies along b and the last at 34° from c, 90° apart.", "Up to 11 eV, the mean ε₂, smoothed by 0.1 eV, has peaks of 3.6 at 4.5 eV, 2.1 at 6.1 eV and 2.0 at 7.5 eV."]}, "run_times": {"this_property": ["HSE06 single point with band energies (14 atoms, 24 k-points, bands at 7 k-points): 16 s on 16 vCPUs (Intel Xeon).", "r²SCAN single point with independent-particle optics (14 atoms, 72 k-points, 36-point k-mesh for the optics, 103 bands, k·p interpolation between the k-points): 60 s on 4 vCPUs (Intel Xeon).", "r²SCAN single point with independent-particle optics (14 atoms, 72 k-points, 1 k-point for the optics, 27 empty bands): 27 s on 4 vCPUs (Intel Xeon).", "Together these used 10 vCPU-minutes."]}}